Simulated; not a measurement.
{"formula": "RbCd3Br7", "space_group": "C2/m", "property": "relaxed structure and formation energy", "method": {"name": "r²SCAN+rVV10", "program": "dft"}, "notes": ["The hull is built from a list of measured and predicted phases of these elements, in the same method. Most of those were relaxed by a learned potential and then loosely by DFT, which in a few left the potential's cell as it was.", "A label such as Cd1 counts that element's sites, in the structure's order.", "The formation energy is relative to bcc Rb, hcp Cd and solid Br₂.", "Our list of phases has no other structure of this formula, so none was compared.", "The gap of a halide in r²SCAN+rVV10 is typically 25 to 35% too narrow, by our tests."], "values": {"formation_energy_eV_per_atom": -1.167, "energy_above_hull_meV_per_atom": 69, "cohesive_energy_eV_per_atom": 2.55, "band_gap_eV": 2.47, "gap_is_direct": false, "least_direct_gap_eV": 2.5, "density_g_per_cm3": 4.94, "volume_Å3_per_atom": 30.04, "magnetic_order": "none", "dimensions_of_bonding": 3, "is_polar": false, "nearest_neighbours_Å": {"Cd–Br": 2.66, "Rb–Br": 3.42}, "neighbours": {"Rb": "8 Br (2 at 3.42, 4 at 3.52 and 2 at 3.69 Å)", "Cd1": "6 Br (2 at 2.74 and 4 at 2.78 Å) [CdBr₆ octahedron, angles 86 to 94°]", "Cd2": "5 Br (2 at 2.66, 2 at 2.82 and 1 at 2.84 Å)", "Br1": "2 Cd at 2.84 Å (180° apart) and 2 Rb at 3.42 Å", "Br2": "3 Cd (1 at 2.74 and 2 at 2.82 Å) and 1 Rb at 3.69 Å", "Br3": "2 Cd at 2.66 and 2.78 Å (95° apart) and 1 Rb at 3.52 Å"}, "lowest_mixture_of_other_formulas": [{"formula": "CdBr2", "space_group": "P6_3mc", "share_of_atoms": 0.545, "formation_energy_eV_per_atom": -1.048, "structure_is_from": "the Materials Project"}, {"formula": "RbCdBr3", "space_group": "Pnma", "share_of_atoms": 0.455, "formation_energy_eV_per_atom": -1.463, "structure_is_from": "the Materials Project"}], "energy_above_that_mixture_meV_per_atom": 69}, "structure": {"cell": {"a": 9.948, "b": 9.837, "c": 6.843, "beta": 80.68}, "sites": [["Rb", "2a", 0, 0, 0], ["Cd", "2b", 0, 0.5, 0], ["Cd", "4h", 0, 0.2889, 0.5], ["Br", "2c", 0, 0, 0.5], ["Br", "4i", 0.3444, 0, 0.7035], ["Br", "8j", 0.1535, 0.2988, 0.7841]], "relaxed_in": "r²SCAN+rVV10", "before_relaxation": {"source": "a calculated one from the Alexandria database", "space_group": "C2/m", "cell": {"a": 11.934, "b": 9.554, "c": 7.096, "beta": 90.01}, "sites": [["Rb", "2a", 0, 0, 0], ["Cd", "2b", 0, 0.5, 0], ["Cd", "4h", 0, 0.2997, 0.5], ["Br", "2c", 0, 0, 0.5], ["Br", "4i", 0.3604, 0, 0.6761], ["Br", "8j", 0.1267, 0.2938, 0.812]]}}, "notes_on_the_results": {"notes": ["DFT reaches this structure both by itself and after a learned potential has taken the relaxation's first steps. No distortion of lower symmetry was looked for, except any that an order of spins or orbitals brings, so the crystal may be unstable against one.", "Through its 6 Br, Cd1 shares edges with 4 Cd. Through its 5 Br, Cd2 shares edges with 3 Cd, and a corner with 1 Cd (Cd–Br–Cd 180°). That count leaves out Rb.", "The crystal's strongest bonds, judged by their lengths, formed layers before its relaxation, and now form a three-dimensional network. A bond that joins them, Rb–Br, has shortened from 4.88 to 3.69 Å.", "No moments survive from a start with parallel spins.", "The band gap is indirect, from a point near k = (0.14, 0, −0.12) to Γ. At their nearest, the two edges' k-points lie 0.16 Å⁻¹ apart. The least direct gap lies at Γ. Here k is in the reciprocal axes of the conventional cell."], "on_the_method": {"known_error": "On compounds with a large volume per atom in our tests, it missed measured formation enthalpies by 0.06 eV per atom and volumes by 1.7% on average. Its competing phases and elements may have used any of our builds. Put on one zero, their energies agreed within 0.13 meV per atom in nine of ten, but about one magnetic run in fifty ended in another state."}}, "run_times": {"relaxation_and_ground_state": ["The learned potential PET-MAD, first guess at the structure, which DFT may not use (11 atoms): 14 s on 4 vCPUs (AMD EPYC).", "r²SCAN+rVV10 single point, 2 runs (11 atoms, spin-polarised): 15 s (24 k-points) and 23 s (30 k-points) on 4 vCPUs (Intel Xeon).", "r²SCAN+rVV10 single point (11 atoms, 128 k-points): 9 s on 16 vCPUs (Intel Xeon).", "r²SCAN+rVV10 relaxation, 3 runs (11 atoms): from 6 s (24 k-points, 2 steps) to 15 s (30 k-points, 8 steps) on 16 vCPUs (Intel Xeon), summing to 31 s.", "r²SCAN+rVV10 relaxation (11 atoms, 16 k-points, 7 steps): 29 s on 4 vCPUs (Intel Xeon).", "r²SCAN+rVV10 single point with band energies (11 atoms, 30 k-points, bands at 76 k-points): 16 s on 16 vCPUs (Intel Xeon).", "r²SCAN+rVV10 single point with band energies, 2 runs (11 atoms, 30 k-points): 17 s (bands at 30 k-points) and 27 s (bands at 25 k-points) on 4 vCPUs (Intel Xeon).", "Together these used 23 vCPU-minutes."]}}